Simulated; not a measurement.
{"formula": "KGaI2", "space_group": "Cm", "property": "effective masses", "method": {"name": "r²SCAN+rVV10 without spin–orbit coupling or phonons, as the bare bands' conductivity masses, averaged over each edge's carriers at 300 K", "program": "The DFT code and BoltzTraP2 26.3.1", "known_error": "In our tests against HSE06 with spin–orbit coupling, r²SCAN's mean masses were 8% off for the electrons of 12 semiconductors and 13% off for the holes of nine, which were mostly too light."}, "notes": ["A carrier's mass is the harmonic mean over directions.", "The distance to the next band is the least at one k-point, among the states within 0.1 eV of the edge.", "Spin–orbit coupling on its heavy atoms can change the masses markedly.", "Coordinates of k are in the reciprocal axes of the conventional cell.", "The remaining notes are on the crystal's structure and ground state.", "The gap of a halide in r²SCAN+rVV10 is typically 25 to 35% too narrow, by our tests."], "values": {"electron_mass_mₑ": 0.36, "electron_masses_by_direction_mₑ": {"along b": 0.26, "along a": 0.27, "normal to the ab plane": 1.1}, "electron_density_of_states_mass_mₑ": 0.66, "effective_density_of_conduction_states_at_300_K_per_cm3": 1.3e+19, "conduction_bottom_at": "zone-boundary point k = (0.5, 0.5, 0.5)", "distance_to_the_next_conduction_band_eV": 0.29, "hole_mass_mₑ": 0.4, "hole_masses_by_direction_mₑ": {"along b": 0.36, "at 7° from a": 0.4, "at 7° from the normal to the ab plane": 0.47}, "hole_density_of_states_mass_mₑ": 0.62, "effective_density_of_valence_states_at_300_K_per_cm3": 1.2e+19, "valence_top_at": "zone-boundary point k = (0.5, 0.5, 0.5)", "distance_to_the_next_valence_band_eV": 1.58}, "structure": {"cell": {"a": 6.786, "b": 6.767, "c": 6.822, "beta": 86.66}, "sites": [["K", "2a", 0, 0, 0], ["Ga", "2a", 0.5216, 0, 0.4959], ["I", "2a", 0.0532, 0, 0.4954], ["I", "2a", 0.5042, 0, 0.9453]], "relaxed_in": "r²SCAN+rVV10", "starting_structure": "a calculated one from the Alexandria database"}, "ground_state": {"method": "r²SCAN+rVV10", "program": "dft", "energy_above_hull_meV_per_atom": 109, "magnetic_order": "none"}, "run_times": {"this_property": ["r²SCAN+rVV10 single point with band energies (4 atoms, 64 k-points, bands at 109 k-points): 21 s on 4 vCPUs (Intel Xeon).", "r²SCAN+rVV10 single point with band energies, 4 runs (4 atoms, 64 k-points): from 11 s to 13 s (both of those: bands at 320 k-points) on 16 vCPUs (Intel Xeon), summing to 49 s.", "BoltzTraP2, band interpolation and Boltzmann transport (4 atoms, 3 bands, 622 irreducible k-points): 6 s on 4 vCPUs (Intel Xeon).", "Together these used 15 vCPU-minutes."]}}